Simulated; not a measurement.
{"property": "formation energy and charge levels of a defect in a 2D semiconductor or insulator", "host": "monolayer WSe₂ (2H)", "formula": "WSe2", "defect": "Cr on a site of W beside O on a site of Se", "symbol": "Cr_W–O_Se", "series": ["Atoms on a site of W, beside O on a site of Se, in monolayer WSe₂, with what is put in changing", "Monolayers with Cr on the site of a cation beside O on the site of an anion, with the host changing"], "method": "Plane-wave PAW DFT in our DFT code, on a free-standing monolayer that repeats only in its plane, with no symmetry and no vibrations. r²SCAN+rVV10 made 77 rough relaxations in a cell of 48 sites at one k-point, from different sites, remade bonds, random moves and net spins, and from the lowest neutral shapes among 120 relaxations in the learned potential PET-MAD and in another. r²SCAN+rVV10 relaxed the lowest few at each charge in the main cell of 108 sites at Γ, and HSE06, which has no dispersion here, relaxed the lowest few of those, and each charge's shape at the next. r²SCAN+rVV10 also tried HSE06's lowest. rev-vdW-DF2 relaxed only r²SCAN+rVV10's lowest, or failing that HSE06's. Each of these three functionals has its own lattice, which is held. Forces were brought under 0.025 eV/Å. The charges from −2 to +2 were tried. The screened hybrid is a single point on HSE06's structure. It is r²SCAN with a share of exact exchange that follows the sheet's calculated screening, from 6% at short range to 100% at long range. Spin–orbit coupling is only in the values that name it, which are single points with any moment along the normal. Each listed charge's lowest state in the main cell was tested by our DFT code's search for lower electronic states. A charged cell is corrected to a lone defect by our own form of the dielectric-slab correction (after Komsa and others, Phys. Rev. X 4, 031044), with r²SCAN+rVV10's static polarisabilities and the far atoms' potentials.", "lab_check_and_known_error": "This kind missed its lab check for levels, sites and ionisation energies, and passed it for the type of doping. The levels were measured by tunnelling in Mo and W dichalcogenides on substrates, while these sheets are free, and are themselves uncertain by 0.1 to 0.35 eV. With spin–orbit shifts added, HSE06's one-electron levels missed 21 measured depths by 0.30 eV on average (14% of the gap, against a mark of 10%), mostly by being shallower, and ordered 87% of clearly different pairs rightly. Its charge transition levels missed 12 by 0.29 eV (15%), the screened hybrid's by 0.27 (14%), and both ordered only 55% rightly. HSE06 had the measured type of doping in 24 of 26 cases, and the site, shape or spin in 10 of 14, some of them measured on thicker crystals, and two hosts' ionisation energies missed by 3% on average. Before doubtful measurements were set aside those were 25 of 29, 10 of 15 and, for three hosts, 6%. No formation energy was checked against a measurement. In r²SCAN+rVV10, and mostly in Mo and W dichalcogenides, a cell about twice as large moved formation energies and levels by 0.02 eV on average (under 1% of the mean energy or gap), though a shallow carrier's can move by 0.2. In that functional VASP repeated 49 formation energies to 0.02 eV on average (0.7% of their mean size), and 99 levels to under 0.01 eV (0.3% of the gap). In 59 cases from across this kind, a search with three times the starts found an HSE06 state that was over 0.1 eV lower (4% of a typical gap) at 10 of 195 charges, by up to 0.85 eV, though at none in a Mo or W dichalcogenide.", "definitions": "A defect counts as named while its guests stay near their sites and no other atom leaves its own by most of a bond. Other defects of the same atoms, such as swaps, weren't searched in full. Charge transition levels are thermodynamic, between the lowest shapes and spins found at each charge, and include the weakly screened energy of charging a sheet in vacuum. Of the band gaps, only the screened hybrid's and G₀W₀'s have that energy too, so a level just beyond another method's edge (a negative depth) can be inside a free sheet's gap. The screened hybrid's depths can be a few tenths of an eV too large, as its gap is mostly wider than G₀W₀'s and lacks spin–orbit coupling. A substrate or a dielectric would narrow the gap, and make donors and acceptors shallower. A carrier spreads over the cell if its mean weight on the outer half of the atoms is over 60% of that on all. A charge that is only such a carrier isn't counted, and a method that doesn't hold a charge has no value for its levels. A defect that is positive at mid-gap acts as a donor, and one that is negative as an acceptor, while a neutral one may still be a deep trap. There two charges are given where a level lies within 0.1 eV, and a neutral defect's spread carrier counts as given up. The screening length is 2π times the in-plane polarisability. One-electron levels are Kohn–Sham eigenvalues above that method's valence band, aligned by the far atoms with no charge correction. They're among the ten bands on either side of the last filled one, less those that spread over the cell. Without spin or spin–orbit coupling each holds two electrons. HSE06's solid reservoirs have r²SCAN+rVV10's cells, which are scaled to its own minimum unless they hold layers, chains or molecules. In a limit that is rich in one of the host's elements, the monolayer sets the other's, and no further compound is considered. A method in which the monolayer is unstable against its elements has no such limits. Heights count from the bent sheet, and nearest atoms are in Å from the defect's middle, with z along the normal. Moments are Hirshfeld's. A small v is a vacancy.", "notes": ["The functionals differ over magnetic metals, and HSE06 suits them least, so formation energies from metallic Cr are less sure, though the levels don't rest on that. In HSE06, r²SCAN+rVV10 and rev-vdW-DF2 that metal has 3.2, 2.4 and 0.7 μB, and a cohesion of 2.8, 3.7 and 4.3 eV an atom.", "Cr_W–O_Se(+1) has opposed moments in HSE06, which favours them, so it may be a broken-symmetry stand-in for the true spin state.", "Cr_W–O_Se(0) has opposed moments in HSE06, which favours them, so it may be a broken-symmetry stand-in for the true spin state. Its largest moment is 2.4 μB there, and 1.6 in r²SCAN+rVV10.", "Cr_W–O_Se(0) ended with other moments in rev-vdW-DF2 than it started with.", "Cr_W–O_Se(-1) has opposed moments in HSE06, which favours them, so it may be a broken-symmetry stand-in for the true spin state. Its largest moment is 2.4 μB there, and 1.9 in r²SCAN+rVV10.", "At the charge +2, r²SCAN+rVV10 didn't hold a further hole at the defect.", "In the screened hybrid the charge +1 is stable over less than 0.15 eV, which is within the method's error."], "host_values": {"lattice_constants_Å": {"HSE06": [3.287], "r²SCAN+rVV10": [3.299], "rev-vdW-DF2": [3.304]}, "bonds_in_HSE06_Å": {"W–Se": [2.52]}, "band_gap_eV": {"HSE06": 2.08, "screened hybrid": 2.58, "r²SCAN+rVV10": 1.7, "rev-vdW-DF2": 1.6, "r²SCAN+rVV10 with spin–orbit coupling": 1.41, "G₀W₀ from r²SCAN, on HSE06's structure": 2.35}, "valence_band_from_the_vacuum_eV": {"HSE06": -5.47, "screened hybrid": -5.77, "r²SCAN+rVV10": -5.34, "rev-vdW-DF2": -5.31, "r²SCAN+rVV10 with spin–orbit coupling": -5.09}, "static_screening_length_in_r²SCAN+rVV10_Å": 44.1, "formation_energy_eV_per_formula_unit": {"HSE06": -1.94, "r²SCAN+rVV10": -1.62, "rev-vdW-DF2": -1.48}}, "formation_energy_when_neutral_eV": {"from bcc Cr, O₂ gas, bcc W and solid Se (P3_121)": {"HSE06": -0.15, "r²SCAN+rVV10": -1.08, "rev-vdW-DF2": -1.37}, "on the two limits": "They are lower bounds, since a guest's own compounds with the host's elements may form first, which can raise them by several eV.", "W-rich, with Cr from bcc Cr and O from O₂ gas": {"HSE06": -1.12, "r²SCAN+rVV10": -1.89, "rev-vdW-DF2": -2.11}, "Se-rich, with Cr from bcc Cr and O from O₂ gas": {"HSE06": -2.1, "r²SCAN+rVV10": -2.7, "rev-vdW-DF2": -2.85}}, "energy_to_part_it_into_its_two_neutral_defects_eV": {"HSE06": -0.04, "r²SCAN+rVV10": -0.08, "rev-vdW-DF2": -0.12}, "charge_with_the_Fermi_level_at_mid_gap": {"HSE06": "0", "screened hybrid": "0", "r²SCAN+rVV10": "0", "rev-vdW-DF2": "0"}, "charges_stable_within_the_gap": {"HSE06": [0, -1], "screened hybrid": [1, 0, -1]}, "charge_transition_levels": [{"transition": "(+1/0)", "from_the_vacuum_eV": {"HSE06": -5.66, "screened hybrid": -5.71}, "above_the_valence_band_eV": {"HSE06": -0.19, "screened hybrid": 0.06}, "below_the_conduction_band_eV": {"HSE06": 2.27, "screened hybrid": 2.52}}, {"transition": "(0/-1)", "from_the_vacuum_eV": {"HSE06": -4.18, "screened hybrid": -4.15, "r²SCAN+rVV10": -4.13, "rev-vdW-DF2": -3.93, "r²SCAN+rVV10 with spin–orbit coupling": -4.12}, "above_the_valence_band_eV": {"HSE06": 1.3, "screened hybrid": 1.61, "r²SCAN+rVV10": 1.21, "rev-vdW-DF2": 1.39, "r²SCAN+rVV10 with spin–orbit coupling": 0.97}, "below_the_conduction_band_eV": {"HSE06": 0.78, "screened hybrid": 0.96, "r²SCAN+rVV10": 0.49, "rev-vdW-DF2": 0.21, "r²SCAN+rVV10 with spin–orbit coupling": 0.44}}, {"transition": "(-1/-2)", "from_the_vacuum_eV": {"HSE06": -3.01, "screened hybrid": -2.99, "r²SCAN+rVV10": -2.98, "rev-vdW-DF2": -2.87, "r²SCAN+rVV10 with spin–orbit coupling": -2.98}, "above_the_valence_band_eV": {"HSE06": 2.46, "screened hybrid": 2.77, "r²SCAN+rVV10": 2.36, "rev-vdW-DF2": 2.44, "r²SCAN+rVV10 with spin–orbit coupling": 2.11}, "below_the_conduction_band_eV": {"HSE06": -0.38, "screened hybrid": -0.2, "r²SCAN+rVV10": -0.66, "rev-vdW-DF2": -0.84, "r²SCAN+rVV10 with spin–orbit coupling": -0.7}}], "agreement_of_the_methods": "HSE06, r²SCAN+rVV10 and rev-vdW-DF2 agree on the sign of the formation energy from the elements, and span 1.22 eV, or 89% of the largest. HSE06, screened hybrid, r²SCAN+rVV10 and rev-vdW-DF2 agree on its charge at mid-gap. From the vacuum, the 2 functionals' (+1/0) levels span 0.05 eV, or 2% of HSE06's gap. From the vacuum, the 4 functionals' (0/-1) levels span 0.25 eV, or 12% of HSE06's gap. From the vacuum, the 4 functionals' (-1/-2) levels span 0.14 eV, or 7% of HSE06's gap.", "states": [{"charge": 1, "method": "HSE06", "net_spin_μB": 1, "structure": "One Cr lies 0.05 Å along the normal and 0.17 Å sideways from a site of W, with 1 O at 2.03 Å, 5 Se at 2.48, 2.50, 2.52 (×2) and 2.54 Å and 6 W at 3.06, 3.12, 3.26, 3.37, 3.43 and 3.48 Å. One O lies 0.74 Å inwards and 0.06 Å sideways from a site of Se, with 2 W at 2.01 and 2.05 Å and 1 Cr at 2.03 Å. The two sites are 2.52 Å apart. The Cr and the O are 2.03 Å apart.", "largest_moments_μB": ["Cr 2.55", "W -0.30", "W -0.27", "W -0.26", "W -0.18", "Se -0.14", "Se -0.13"], "Bader_charges_e": ["Cr +1.20", "O -1.16"], "one_electron_levels_in_the_gap_eV": {"HSE06": ["1.09: up, empty, 52% on W, 31% on Se, 14% on Cr", "1.17: up, empty, 57% on W, 32% on Se, 10% on Cr", "1.43: up, empty, 53% on W, 33% on Se, 13% on Cr", "1.90: up, empty, 53% on Se, 38% on Cr, 8% on W", "0.38: down, empty, 58% on W, 30% on Se, 8% on Cr"]}, "charge_correction_eV": 0.71, "nearest_atoms": ["Cr -0.03 -0.89 -0.12", "O 0.03 0.89 0.85", "W 1.52 1.81 -0.13", "W -1.54 1.77 -0.13", "Se 1.59 -1.94 1.54", "Se -1.57 -1.93 1.56", "Se -1.61 -2.00 -1.68", "Se 1.63 -2.01 -1.65", "Se 0.00 0.87 -1.92", "Se 3.17 0.84 1.58", "Se -3.18 0.85 1.59", "Se -1.60 3.62 1.59", "Se 1.61 3.64 1.60", "W -3.29 -1.04 -0.05", "W -1.64 -3.92 -0.02", "W 1.67 -3.93 -0.02", "W 3.34 -1.09 -0.04", "W 0.01 4.63 -0.07"]}, {"charge": 0, "method": "HSE06", "net_spin_μB": 0, "structure": "One Cr lies 0.06 Å along the normal and 0.18 Å sideways from a site of W, with 1 O at 2.01 Å, 5 Se at 2.48 and 2.50 (×4) Å and 6 W at 3.05 (×2), 3.30 (×2) and 3.46 (×2) Å. One O lies 0.72 Å inwards from a site of Se, with 1 Cr at 2.01 Å and 2 W at 2.03 Å. The two sites are 2.52 Å apart. The Cr and the O are 2.00 Å apart.", "largest_moments_μB": ["Cr 2.39", "W -0.30", "W -0.30", "W -0.25", "W -0.25", "W -0.22", "W -0.22"], "Bader_charges_e": ["Cr +1.19", "O -1.16"], "one_electron_levels_in_the_gap_eV": {"HSE06": ["1.32: up, empty, 54% on W, 33% on Se, 12% on Cr", "1.54: up, empty, 58% on W, 28% on Se, 11% on Cr", "1.62: up, empty, 46% on W, 37% on Se, 16% on Cr"], "r²SCAN+rVV10 with spin–orbit coupling": ["0.77: empty", "0.96: empty", "1.11: empty"]}, "nearest_atoms": ["Cr 0.00 -0.87 -0.12", "O 0.00 0.87 0.87", "W -1.54 1.77 -0.12", "W 1.53 1.77 -0.12", "Se -1.56 -1.91 1.55", "Se 1.56 -1.91 1.55", "Se 0.00 0.84 -1.92", "Se 1.61 -1.99 -1.67", "Se -1.61 -1.99 -1.67", "Se 3.18 0.86 1.59", "Se -3.18 0.86 1.59", "Se -1.60 3.62 1.59", "Se 1.60 3.62 1.59", "W 3.29 -1.04 -0.05", "W -3.29 -1.04 -0.05", "W 1.66 -3.91 -0.02", "W -1.66 -3.91 -0.02", "W 0.00 4.63 -0.06"], "next_states_found": [{"higher_by_eV": {"HSE06": 0.32}, "net_spin_μB": 2, "structure": "One Cr lies 0.06 Å along the normal and 0.30 Å sideways from a site of W, with 1 O at 1.97 Å, 5 Se at 2.46, 2.52 (×2) and 2.54 (×2) Å and 4 W at 2.98 (×2) and 3.30 (×2) Å. One O lies 0.70 Å inwards and 0.10 Å sideways from a site of Se, with 1 Cr at 1.97 Å and 2 W at 2.03 Å. The two sites are 2.52 Å apart. The Cr and the O are 1.98 Å apart."}]}, {"charge": -1, "method": "HSE06", "net_spin_μB": 1, "structure": "One Cr lies 0.07 Å along the normal and 0.29 Å sideways from a site of W, with 1 O at 1.99 Å, 5 Se at 2.46, 2.50 (×2) and 2.52 (×2) Å and 6 W at 2.99 (×2), 3.29 (×2) and 3.58 (×2) Å. One O lies 0.70 Å inwards and 0.11 Å sideways from a site of Se, with 1 Cr at 1.99 Å and 2 W at 2.02 Å. The two sites are 2.52 Å apart. The Cr and the O are 2.00 Å apart.", "largest_moments_μB": ["Cr 2.42", "W -0.23", "W -0.23", "W -0.20", "W -0.19", "Se -0.11", "Se -0.11"], "Bader_charges_e": ["Cr +1.21", "O -1.17"], "one_electron_levels_in_the_gap_eV": {"HSE06": ["0.62: up, filled, 59% on W, 32% on Se, 8% on Cr", "1.66: up, empty, 57% on W, 27% on Se, 13% on Cr", "1.94: up, empty, 42% on W, 39% on Se, 18% on Cr", "0.06: down, filled, 63% on W, 29% on Se, 6% on Cr", "0.37: down, filled, 62% on W, 32% on Se, 5% on Cr"], "r²SCAN+rVV10 with spin–orbit coupling": ["0.21: filled", "0.52: filled", "1.13: empty", "1.40: empty"]}, "charge_correction_eV": 0.76, "nearest_atoms": ["Cr 0.00 -0.86 -0.14", "O 0.00 0.86 0.88", "W -1.53 1.71 -0.13", "W 1.53 1.71 -0.13", "Se -1.52 -2.01 1.52", "Se 1.52 -2.01 1.52", "Se -1.56 -2.09 -1.65", "Se 1.56 -2.09 -1.65", "Se 0.00 0.82 -1.94", "Se 3.16 0.76 1.58", "Se -3.16 0.76 1.58", "Se -1.60 3.55 1.59", "Se 1.60 3.55 1.59", "W -3.27 -1.15 -0.06", "W 3.27 -1.15 -0.05", "W -1.60 -4.06 -0.02", "W 1.61 -4.06 -0.02", "W 0.00 4.56 -0.07"], "next_states_found": [{"higher_by_eV": {"HSE06": 0.64}, "net_spin_μB": 3, "structure": "One Cr lies 0.05 Å along the normal and 0.28 Å sideways from a site of W, with 1 O at 1.97 Å, 5 Se at 2.48, 2.51 (×2) and 2.55 (×2) Å and 5 W at 2.94, 3.09, 3.22, 3.41 and 3.57 Å. One O lies 0.72 Å inwards and 0.07 Å sideways from a site of Se, with 1 Cr at 1.97 Å and 2 W at 2.03 and 2.06 Å. The two sites are 2.52 Å apart. The Cr and the O are 1.97 Å apart."}]}, {"charge": -2, "method": "HSE06", "net_spin_μB": 2, "structure": "One Cr lies 0.06 Å along the normal and 0.27 Å sideways from a site of W, with 1 O at 1.99 Å, 5 Se at 2.48 (×3), 2.50 and 2.52 Å and 6 W at 2.96, 3.06, 3.25, 3.40, 3.54 and 3.58 Å. One O lies 0.71 Å inwards and 0.08 Å sideways from a site of Se, with 1 Cr at 1.99 Å and 2 W at 2.03 and 2.05 Å. The two sites are 2.52 Å apart. The Cr and the O are 1.99 Å apart.", "largest_moments_μB": ["Cr 2.47", "W -0.18", "W 0.18", "W -0.17", "Se -0.09", "Se -0.08", "Se -0.08"], "Bader_charges_e": ["Cr +1.25", "O -1.18"], "one_electron_levels_in_the_gap_eV": {"HSE06": ["0.77: up, filled, 56% on W, 33% on Se, 10% on Cr", "1.18: up, filled, 58% on W, 30% on Se, 10% on Cr", "2.07: up, empty, 44% on W, 38% on Se, 17% on Cr", "0.23: down, filled, 62% on W, 29% on Se, 7% on Cr", "0.37: down, filled, 62% on W, 30% on Se, 6% on Cr", "0.55: down, filled, 59% on W, 32% on Se, 7% on Cr"], "r²SCAN+rVV10 with spin–orbit coupling": ["0.21: filled", "0.33: filled", "0.68: filled", "1.04: filled"]}, "charge_correction_eV": 3.02, "nearest_atoms": ["Cr 0.04 -0.86 -0.13", "O -0.04 0.86 0.87", "W 1.50 1.72 -0.13", "W -1.60 1.72 -0.13", "Se -1.53 -1.95 1.50", "Se 1.52 -1.99 1.52", "Se -1.58 -2.03 -1.63", "Se 1.57 -2.08 -1.66", "Se -0.04 0.83 -1.96", "Se 3.14 0.78 1.57", "Se -3.21 0.79 1.58", "Se 1.57 3.56 1.59", "Se -1.63 3.57 1.59", "W 3.28 -1.13 -0.06", "W -1.64 -4.02 -0.02", "W -3.35 -1.09 -0.06", "W 1.60 -4.04 -0.02", "W -0.03 4.57 -0.07"], "next_states_found": [{"higher_by_eV": {"HSE06": 0.59}, "net_spin_μB": 4, "structure": "One Cr lies 0.05 Å along the normal and 0.27 Å sideways from a site of W, with 1 O at 1.97 Å, 5 Se at 2.50 and 2.54 (×4) Å and 4 W at 3.00 (×2) and 3.34 (×2) Å. One O lies 0.71 Å inwards and 0.07 Å sideways from a site of Se, with 1 Cr at 1.97 Å and 2 W at 2.04 Å. The two sites are 2.52 Å apart. The Cr and the O are 1.97 Å apart."}]}], "run_times": ["r²SCAN+rVV10 single point in our DFT code (48 atoms): 18 s on 4 vCPUs (AMD EPYC).", "r²SCAN+rVV10 rough relaxations of the search, up to eight in turn, in our DFT code, 19 runs (48 atoms): 63 to 2,591 s each on 4 vCPUs (AMD EPYC, Intel Xeon).", "relaxations with a learned potential, and not DFT (48 atoms): 10 s on one shared H100.", "relaxations with the learned potential PET-MAD, and not DFT (48 atoms): 160 s on 16 vCPUs (Intel Xeon).", "r²SCAN+rVV10 single point in our DFT code, 5 runs (108 atoms): 47 to 565 s each on 16 vCPUs (AMD EPYC, Intel Xeon).", "r²SCAN+rVV10 relaxation in our DFT code, 12 runs (108 atoms): 200 to 682 s each on 16 vCPUs (AMD EPYC, Intel Xeon).", "HSE06 single point in our DFT code (108 atoms): 17 s on one H200.", "HSE06 relaxation in our DFT code, 9 runs (108 atoms): 17 to 39 s each on one H100.", "HSE06 search for a lower electronic state in our DFT code, 4 runs (108 atoms): 67 to 86 s each on one H100.", "screened hybrid single point in our DFT code (108 atoms): 36 s on one H200.", "screened hybrid single point with a search for a lower electronic state in our DFT code, 4 runs (108 atoms): 136 to 179 s each on one H100.", "rev-vdW-DF2 single point in our DFT code (108 atoms): 42 s on 16 vCPUs (AMD EPYC).", "rev-vdW-DF2 relaxation with a search for a lower electronic state in our DFT code, 4 runs (108 atoms): 361 to 957 s each on 16 vCPUs (Intel Xeon).", "r²SCAN+rVV10 search for a lower electronic state in our DFT code, 3 runs (108 atoms): 316 to 413 s each on 16 vCPUs (AMD EPYC).", "r²SCAN+rVV10 spin–orbit single point in our DFT code (108 atoms): 15 s on one H200.", "r²SCAN+rVV10 spin–orbit single point with a search for a lower electronic state in our DFT code, 3 runs (108 atoms): 50 to 66 s each on one H100."]}